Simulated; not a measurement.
{"formula": "C2H4K2N2O5", "space_group": "P2_1/c", "property": "band gap", "method": {"name": "HSE06, without phonons or spin–orbit coupling, but for the values that name the coupling", "program": "dft", "known_error": "In our tests on crystals other than halides to which it gave 4 to 6 eV, HSE06 missed 14 measured band gaps by 0.4 eV on average, nearly always too narrow, and 28 edges of absorption by as much, either way."}, "notes": ["HSE06's band edges were sought on its k-mesh, at points where the ground state's bands lie at or near their edges, and where its own levels pointed to a narrower gap. So a place that symmetry doesn't fix is usually taken from those bands, and is only rough.", "Coordinates of k are in the reciprocal axes of the conventional cell."], "structure": {"cell": {"a": 7.73, "b": 13.367, "c": 7.045, "beta": 109.96}, "sites": [["K", "4e", 0.1192, 0.0286, 0.3225], ["K", "4e", 0.1868, 0.7376, 0.22], ["C", "4e", 0.1841, 0.1896, 0.7397], ["C", "4e", 0.3493, 0.1236, 0.8556], ["O", "4e", 0.0381, 0.1482, 0.6319], ["O", "4e", 0.1916, 0.595, 0.5137], ["O", "4e", 0.2086, 0.2176, 0.2639], ["O", "4e", 0.2665, 0.5366, 0.2054], ["O", "4e", 0.4444, 0.6596, 0.0305], ["N", "4e", 0.2594, 0.5067, 0.5222], ["N", "4e", 0.2959, 0.0199, 0.8635], ["H", "4e", 0.4089, 0.1508, 1.0101], ["H", "4e", 0.4176, 0.6055, 0.1094], ["H", "4e", 0.4524, 0.1261, 0.7814], ["H", "4e", 0.4279, 0.1806, 0.3941]], "relaxed_in": "r²SCAN+rVV10", "starting_structure": "a measured one from the Crystallography Open Database"}, "values": {"band_gap_eV": 4.5, "gap_type": "indirect, but nearly direct", "valence_top_at": "near k = (0.32, 0, −0.39)", "conduction_bottom_at": "Γ", "least_direct_gap_eV": 4.52, "least_direct_gap_at": "near k = (0.18, 0, −0.11)", "band_gap_with_spin_orbit_eV": 4.5}, "ground_state": {"method": "r²SCAN+rVV10", "program": "dft", "energy_above_hull_meV_per_atom": 331, "band_gap_eV": 3.44, "magnetic_order": "none"}, "notes_on_the_results": {"notes": ["Spin–orbit coupling doesn't change the gap in r²SCAN on this structure, and so is taken not to change HSE06's."]}, "run_times": {"this_property": ["HSE06 single point with band energies (60 atoms, 10 k-points, bands at 9 k-points): 31 s on 32 vCPUs (AMD EPYC).", "r²SCAN single point, 2 runs (60 atoms): 10 s (20 k-points) and 21 s (60 k-points) on 16 vCPUs (AMD EPYC).", "r²SCAN single point with band energies, 2 runs (60 atoms, 20 k-points): 25 s (bands at 35 k-points) and 28 s (bands at 81 k-points) on 16 vCPUs (AMD EPYC).", "r²SCAN+SOC single point with band energies (60 atoms, 20 k-points, with a search for the band edges over many further k-points): 34 s on 16 vCPUs (AMD EPYC).", "Together these used 48 vCPU-minutes.", "Of these, the runs added for a study of the band edges with spin–orbit coupling (methods run: r²SCAN, r²SCAN+SOC) used 31 vCPU-minutes.", "A calculation may also rest on runs that weren't added for it."]}}